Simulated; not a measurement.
{"formula": "Ba2AlRuO6", "space_group": "Fm-3m", "property": "altermagnetism and spin splitting", "method": {"name": "r²SCAN", "program": "dft", "known_error": "Its classing of a given order agreed with a second analysis for all 137 antiferromagnets in our tests, so it is as sure as the calculated order and structure."}, "notes": ["These values belong to the calculated collinear order, which may well not be the real one, and another order would have others.", "The remaining notes are on the crystal's structure and ground state.", "r²SCAN can choose the wrong magnetic order, or give one to a crystal that really has none."], "caution": "The crystal's structure or ground state is in some doubt; see the notes after the results.", "structure": {"cell": {"a": 7.894}, "sites": [["Ba", "8c", 0.25, 0.25, 0.25], ["Al", "4a", 0, 0, 0], ["Ru", "4b", 0.5, 0.5, 0.5], ["O", "24e", 0.2485, 0, 0]], "relaxed_in": "r²SCAN", "starting_structure": "a calculated one from the Alexandria database"}, "values": {"is_altermagnet": false, "largest_spin_moment_within_a_sphere_μB": 1.49}, "ground_state": {"method": "r²SCAN", "program": "dft", "energy_above_hull_meV_per_atom": 28, "magnetic_order": "antiferromagnetic"}, "notes_on_the_results": {"notes": ["In the calculated order, spins are opposed in 2/3 of the Ru–Ru pairs at 5.58 Å and in none at 7.89 Å. The real crystal's pattern can be another.", "It isn't an altermagnet, since a translation takes one spin's atoms to the other's, which makes the two spins' bands the same at every k-point. None of the orders that were searched is one.", "The remaining notes are on the crystal's structure and ground state.", "The crystal lies 28 meV per atom above another structure of this formula, one from our own calculations in space group P-3m1.", "Without a U, the gap in r²SCAN of a compound with moments on an open d shell can be several times too narrow.", "The ground state leaves out spin–orbit coupling, which is strong on Ru, and can change or remove the moments, and with them the order and any gap."]}}